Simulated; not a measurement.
{"formula": "Rb3Sc2CrTe6", "space_group": "C2/m", "property": "effective masses", "method": {"name": "r²SCAN+rVV10 without spin–orbit coupling or phonons, as the bare bands' conductivity masses, averaged over each edge's carriers at 300 K", "program": "The DFT code and BoltzTraP2 26.3.1", "known_error": "We have no test on magnets, whose masses depend strongly on the functional."}, "notes": ["A carrier's mass is the harmonic mean over directions.", "The distance to the next band is the least at one k-point, among the states within 0.1 eV of the edge.", "A density-of-states mass is that of one band with both spins which would hold as many carriers.", "Spin–orbit coupling on its heavy atoms can change the masses markedly.", "The moments are held in their order, which a real crystal may have lost at 300 K. Another order, even of nearly the same energy, can halve or double a heavy mass.", "Coordinates of k are in the reciprocal axes of the conventional cell.", "The remaining notes are on the crystal's structure and ground state.", "Without a U, the gap in r²SCAN+rVV10 of a compound with moments on an open d shell can be several times too narrow.", "With spin–orbit coupling a gap in r²SCAN+rVV10 is usually too narrow, so it needn't be nearer the real one than the gap without.", "r²SCAN+rVV10 can choose the wrong magnetic order, or give one to a crystal that really has none."], "caution": "The crystal's structure or ground state is in some doubt; see the notes after the results.", "values": {"electron_mass_mₑ": 2.6, "electron_masses_by_direction_mₑ": {"at 17° from a": 1.8, "along b": 2.2, "at 17° from the normal to the ab plane": 8.2}, "electron_density_of_states_mass_mₑ": 2.0, "effective_density_of_conduction_states_at_300_K_per_cm3": 7.3e+19, "conduction_bottom_at": "zone-boundary point k = (0, 1, 0)", "distance_to_the_next_conduction_band_of_its_spin_eV": 0.04, "distance_to_the_conduction_bottom_of_the_other_spin_eV": 0.35, "hole_mass_mₑ": 0.47, "hole_masses_by_direction_mₑ": {"along a": 0.32, "along b": 0.34, "normal to the ab plane": 3.5}, "hole_density_of_states_mass_mₑ": 0.61, "effective_density_of_valence_states_at_300_K_per_cm3": 1.2e+19, "valence_top_at": "Γ", "distance_to_the_next_valence_band_of_its_spin_eV": 0.0, "distance_to_the_valence_top_of_the_other_spin_eV": 0.07}, "structure": {"cell": {"a": 7.356, "b": 12.743, "c": 8.709, "beta": 106.39}, "sites": [["Rb", "2a", 0, 0, 0], ["Rb", "4g", 0, 0.328, 0], ["Sc", "4h", 0, 0.166, 0.5], ["Cr", "2d", 0, 0.5, 0.5], ["Te", "4i", 0.2429, 0, 0.6881], ["Te", "8j", 0.2218, 0.34, 0.6857]], "relaxed_in": "r²SCAN+rVV10", "starting_structure": "a calculated one from the Alexandria database"}, "ground_state": {"method": "r²SCAN+rVV10", "program": "dft", "energy_above_hull_meV_per_atom": 18, "magnetic_order": "ferromagnetic", "kind_of_order_is_decided_in_this_method": false}, "notes_on_the_results": {"notes": ["The remaining notes are on the crystal's structure and ground state.", "The magnetic order is undecided, since the lowest states are too close to rank with confidence.", "The gap depends on the order: in r²SCAN+rVV10 and on the same k-points, another state, with opposed spins and no net moment, has a gap that is 0.07 eV wider."]}, "run_times": {"this_property": ["r²SCAN+rVV10 single point with band energies, 6 runs (12 atoms, 100 k-points, spin-polarised): from 24 s (bands at 263 k-points) to 69 s (bands at 320 k-points) on 16 vCPUs, summing to 4.2 min.", "BoltzTraP2, band interpolation and Boltzmann transport (12 atoms, 8 bands, 623 irreducible k-points): 26 s on 4 vCPUs (Intel Xeon).", "Together these used 69 vCPU-minutes."]}}